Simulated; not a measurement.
{"step": "cyclo[CH(O)CHCHCHCH]* → cyclo[CCH(O)CHCHCH]* + H*", "face": "Rh(211)", "about": "Part of a network of reactions for the thermal atomic layer deposition of Rh on itself. The slab was cut from the crystal at rev-vdW-DF2's lattice (a = 3.811 Å), and is 8.4 Å thick, with its lowest 50% of atoms held. It has (111) terraces three atoms wide, between (100) steps. In rev-vdW-DF2's tests of this slab with Cl, CO and an adatom, a finer k-mesh than the energies' moved an energy of adsorption by up to 0.02 eV (1.3%), a wider cell (where the site was the same) by 0.006 eV (0.4%), and more held layers by 0.03 eV (1.7%), where the percentages are of those energies' mean size. The clean slab has no moment in rev-vdW-DF2, but r²SCAN+rVV10 has a magnetic state that is 2 meV an atom lower, which isn't used.", "method": "Plane-wave PAW DFT in our DFT code. rev-vdW-DF2 made the structures and vibrations, from starts that learned potentials proposed, and r²SCAN+rVV10, optB88-vdW and RPBE are single points on those structures. optB88-vdW is close kin to rev-vdW-DF2, so their agreement shows little, and RPBE has no dispersion, so it binds large fragments too weakly. A star marks what is adsorbed. Each fragment is alone in its cell on a clean face, where a film that grows is crowded and rough. Energies are electronic, with no zero-point energy unless they say so. The slab is Rh72, with its lowest 36 atoms held, in a cell of 1.07 nm² by 25 Å, with a dipole correction. Its k-mesh is 2×2 shifted for structures and 3×3 for energies, which are extrapolated from a Gaussian smearing of 0.2 eV. Each energy had a search for lower electronic states. rev-vdW-DF2's also tested for a magnet, and the other methods have spin only where it found one. Wavenumbers are with the slab held still, so by the reduced mass the stretch of a bond to one of its atoms is too low, by up to about half where that atom is much the lighter. Reactants and products are each at their lowest found, and apart, from runs that aren't among those timed here. Atoms count as bonded within 1.22 times the sum of their covalent radii plus 0.1 Å, and hollows of different stacking aren't told apart.", "search": "The learned potential PET-MAD began 18 scans and 40 guesses with the bonds half made, and refined the lowest, which it also tried at 24 other places. Another learned potential climbed from 32 copies of the lowest tops. DFT tried 1 of the lowest paths, and a lower one may exist. Moves between sites and conformers are taken to be faster than the step. One calculator jumped between all these structures, which is the likely cause of any warning on its trajectory's energy.", "known_errors": ["Against 15 barriers of small molecules on Ru, Rh, Ir and NiAl, derived from measurements (three are those of functionals that match molecular beams, one of them RPBE), the mean absolute error was 0.41 eV (46% of the mean size) in rev-vdW-DF2, 0.50 (55%) in r²SCAN+rVV10, 0.35 (39%) in optB88-vdW and 0.16 (18%) in RPBE. On average rev-vdW-DF2 put the 7 from the gas 0.56 eV (77%) too low, the 5 splittings on the surface 0.29 eV (31%) too low and the 3 recombinations 0.28 eV (22%) too high. In rev-vdW-DF2, 29 differences between them of over 0.2 eV (0.87 on average) were 58% off, and 86% had the right sign. So rev-vdW-DF2 missed our pass mark (0.2 eV and 25%, with differences under 50% off and 85% right in sign). RPBE met it. Trends between faces are barely tested. No measured case had a halogen, a precursor or a large ligand, or was on Mo or a silicide.", "A random 162 steps were searched again on PET-MAD alone, about three times as hard and from another seed. In rev-vdW-DF2 its top was over 0.1 eV lower (about 14% of a typical barrier) in 24, and that much higher in 11. Only 10 of the lower ones were converged saddles that lead to the products, and those were at most 0.5 eV lower.", "As a test of the program alone, VASP made r²SCAN+rVV10 single points on the same structures for 1099 steps of smaller fragments without spin. Its barriers differed from our DFT code's by a mean 0.004 eV (0.6% of their mean size), and by at most 0.03."], "outcome": "The top is a saddle that was converged on DFT's forces, with a negative curvature along its mode. DFT relaxations from its two sides gave the structures before and after it. Those could stop at 0.05 eV/Å, so either may be a shelf and no true minimum.", "top_above_the_reactants_eV": {"rev-vdW-DF2": 0.64, "r²SCAN+rVV10": 0.53, "optB88-vdW": 0.79, "RPBE": 1.26, "range": "0.73 eV, 91% of their mean size (0.26 eV without RPBE)"}, "reaction_energy_eV": {"rev-vdW-DF2": 0.01, "r²SCAN+rVV10": -0.16, "optB88-vdW": 0.14, "RPBE": 0.62, "range": "0.78 eV, 335% of their mean size (0.30 eV without RPBE)", "signs": "differ"}, "rates": {"about": "By transition-state theory, at kT/h over the highest in free energy of the top and the two sides, with no tunnelling, diffusion or count of equivalent paths. Where two fragments meet, a constant is per site, and is to be multiplied by both coverages. The adsorbate's atoms vibrate harmonically on a rigid slab, with imaginary modes and those under 50 cm⁻¹ raised to that, which understates the entropy of what is loosely bound.", "°C": [200, 300, 400], "forward": {"rev-vdW-DF2_zero_point_change_to_the_top_eV": -0.18, "rev-vdW-DF2_prefactor_over_the_top_at_300_°C_per_s": "4.3e+12", "log10_rate_constant_per_s": {"rev-vdW-DF2": [7.7, 8.6, 9.3], "r²SCAN+rVV10": [8.9, 9.6, 10.1], "optB88-vdW": [6.1, 7.3, 8.2], "RPBE": [1.1, 3.2, 4.6], "range": [7.8, 6.4, 5.5], "range_without_RPBE": [2.8, 2.3, 1.9]}}, "backward": {"rev-vdW-DF2_zero_point_change_to_the_top_eV": -0.02, "rev-vdW-DF2_prefactor_over_the_top_at_300_°C_per_s": "1.1e+13", "log10_rate_constant_per_s": {"rev-vdW-DF2": [6.6, 7.7, 8.6], "r²SCAN+rVV10": [5.9, 7.2, 8.1], "optB88-vdW": [6.3, 7.5, 8.4], "RPBE": [6.4, 7.6, 8.4], "range": [0.7, 0.5, 0.5], "range_without_RPBE": [0.7, 0.5, 0.5]}}}, "in_rev-vdW-DF2": {"apart": {"cyclo[CH(O)CHCHCHCH]*": "O to 1 Rh; C to 1 Rh (×4)", "H*": "H to 2 Rh", "cyclo[CCH(O)CHCHCH]*": "O to 2 Rh; C to 2 Rh; C to 1 Rh (×3)"}, "along_the_path": {"before": {"eV_against_the_top_on_the_structures_mesh": -0.2, "parting_C10–H11_Å": 1.17, "bonded": "O to 2 Rh; C to 1 Rh (×3); C to 2 Rh; H to 1 Rh"}, "top": {"eV_against_the_top_on_the_structures_mesh": 0.0, "parting_C10–H11_Å": 1.54, "bonded": "O to 2 Rh; C to 1 Rh (×3); C to 2 Rh; H to 1 Rh"}, "after": {"eV_against_the_top_on_the_structures_mesh": -0.55, "parting_C10–H11_Å": 2.62, "bonded": "O to 2 Rh; C to 1 Rh (×3); C to 2 Rh; H to 2 Rh"}}, "at_the_top": {"bonds_to_the_slab_Å": {"O1–Rh(s)": [2.09, 2.12], "C4–Rh(s)": [2.1], "C6–Rh(s)": [2.27], "C8–Rh(s)": [2.19], "C10–Rh(s)": [2.08, 2.1], "H11–Rh(s)": [1.65]}, "own_bonds_Å": {"O1–C2": 1.42, "C2–C4": 1.54, "C4–C6": 1.48, "C6–C8": 1.44, "C2–C10": 1.54, "C8–C10": 1.49}, "bader_charge_e": -0.73, "bader_charges_e": {"O1": -0.95, "C2": 0.52, "C4": -0.09, "C6": -0.1, "C8": -0.08, "C10": -0.2}, "work_function_eV": {"clean": 5.15, "with_it": 4.63}, "d_band_centre_of_the_bonded_atoms_when_clean_eV": -1.78, "largest_move_of_a_slab_atom_Å": 0.22, "wavenumbers_cm-1": "841i 134 164 246 316 318 377 412 455 491 567 602 690 709 756 833 877 920 949 989 1008 1022 1066 1139 1212 1251 1277 1312 1757 2824 3009 3063 3076", "structure_Å": "O1 0.00 0.00 0.75; C2 -0.63 1.12 1.35; H3 -0.83 0.82 2.41; C4 0.22 2.40 1.35; H5 1.10 2.40 2.01; C6 -0.74 3.50 1.51; H7 -0.58 4.35 2.18; C8 -2.05 3.04 1.13; H9 -2.99 3.47 1.49; C10 -1.93 1.62 0.71; H11 -3.26 1.14 1.31; Rh(s) 0.43 0.16 -1.32; Rh(s) -1.06 -1.65 0.03; Rh(s) 0.80 2.72 -0.65; Rh(s) -1.36 4.32 -0.51; Rh(s) -1.69 1.81 -1.36; Rh(s) -3.17 0.08 0.05"}}, "run_times": ["a search for a fragment's poses with the learned potential PET-MAD (83 atoms): 545 s on 16 vCPUs (AMD EPYC).", "a search for a step's saddles with the learned potential PET-MAD (83 atoms): 797 s on 16 vCPUs (AMD EPYC).", "rev-vdW-DF2 search for a saddle and its ends in our DFT code, with the learned potential PET-MAD choosing the steps (83 atoms): 363 s on 16 vCPUs (AMD EPYC).", "rev-vdW-DF2 relaxation of a slab in our DFT code (72 atoms): 34 s on 16 vCPUs (AMD EPYC).", "rev-vdW-DF2 single point on a slab in our DFT code, with a search for lower electronic states, 3 runs (72 to 83 atoms): 25 to 363 s each on 16 vCPUs (AMD EPYC).", "r²SCAN+rVV10 single point on a slab in our DFT code, with a search for lower electronic states, 2 runs (72 to 83 atoms): 122 to 343 s each on 16 vCPUs (AMD EPYC, Intel Xeon).", "optB88-vdW single point on a slab in our DFT code, with a search for lower electronic states, 2 runs (72 to 83 atoms): 38 to 106 s each on 16 vCPUs (AMD EPYC, Intel Xeon).", "RPBE single point on a slab in our DFT code, with a search for lower electronic states, 2 runs (72 to 83 atoms): 29 to 61 s each on 16 vCPUs (AMD EPYC, Intel Xeon).", "searches for saddles and their ends with a learned potential, and not DFT (83 atoms): 20 s on one shared H100.", "rev-vdW-DF2 force constants of an adsorbate by finite differences in our DFT code, 2 runs (83 atoms): 550 to 978 s each on 16 vCPUs (AMD EPYC, Intel Xeon)."]}